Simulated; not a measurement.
{"formula": "WO3", "space_group": "P6_3/mcm", "property": "elastic stiffness", "method": {"name": "r²SCAN, from the stresses under strains of about 1% with the atoms relaxed, at 0 K", "program": "dft", "known_error": "In our tests of r²SCAN on semiconductors and insulators without moments, the bulk modulus was typically 6% from the measured one (167 crystals), and the shear modulus 4%, mostly too high (57)."}, "notes": ["The constants are the independent ones, in Voigt's notation, with x along a and y in the plane of a and b.", "The first three moduli are a polycrystal's, as Hill's means of Reuss's and Voigt's bounds, and they give the sound speeds and the Debye temperature. The hydrostatic bulk modulus is a single crystal's, in the limit of zero pressure. The minimum conductivity is Cahill's estimate of what vibrations alone would carry in the same solid fully disordered, at high temperature, and isn't the crystal's.", "An elastically stable crystal can still have unstable vibrations.", "The values leave out spin–orbit coupling.", "The remaining notes are on the crystal's structure and ground state.", "The gap in r²SCAN is typically 20 to 30% too narrow, by our tests."], "caution": "The crystal's structure or ground state is in some doubt; see the notes after the results.", "values": {"bulk_modulus_GPa": 144, "shear_modulus_GPa": 76.9, "young_modulus_GPa": 196, "poisson_ratio": 0.27, "elastically_stable": true, "elastic_constants_GPa": {"C11": 222, "C12": 104, "C13": 48.9, "C33": 492, "C44": 60.4}, "density_g_per_cm3": 6.4, "hydrostatic_bulk_modulus_GPa": 140, "bulk_modulus_bounds_GPa": [140, 149], "shear_modulus_bounds_GPa": [68.8, 85.0], "universal_anisotropy_index": 1.2, "bulk_over_shear_modulus": 1.88, "young_moduli_along_x_y_z_GPa": [172, 172, 478], "linear_compressibilities_along_x_y_z_per_TPa": [2.84, 2.84, 1.47], "longitudinal_sound_speed_km_per_s": 6.21, "transverse_sound_speed_km_per_s": 3.46, "mean_sound_speed_km_per_s": 3.86, "debye_temperature_K": 465, "minimum_lattice_thermal_conductivity_W_per_m_K": 1.2}, "measured": ["Measured on WO3 (phase not stated): Debye temperature 380 K (1 to 55 K, calorimetric, heat capacity).", "Measured on WO3 (P21/c): bulk modulus 27 GPa.", "Measured on WO3 (monoclinic, P21/c): density 7.2 g/cm³.", "Measured on WO3 (P21/c): density 7.16 g/cm³."], "structure": {"cell": {"a": 7.453, "c": 7.498}, "sites": [["W", "6g", 0.464, 0, 0.25], ["O", "6f", 0.5, 0, 0], ["O", "12j", 0.2076, 0.7841, 0.25]], "relaxed_in": "r²SCAN", "starting_structure": "a calculated one from the Materials Project"}, "ground_state": {"method": "r²SCAN", "program": "dft", "energy_above_hull_meV_per_atom": 15, "magnetic_order": "none"}, "notes_on_the_results": {"notes": ["The remaining notes are on the crystal's structure and ground state.", "The crystal lies 15 meV per atom above another structure of this formula, a measured one (COD 2106293) in space group P-1."]}, "run_times": {"this_property": ["r²SCAN relaxation in a fixed cell for the elastic constants, 5 runs (24 atoms, 4×4×4 k-mesh): from 9 s (4 steps) to 17 s (5 steps) on 16 vCPUs (AMD EPYC), summing to 71 s."]}}